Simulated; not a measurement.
{"formula": "Ti2Rh5Ir", "space_group": "Pbam", "property": "relaxed structure and formation energy", "method": {"name": "r²SCAN", "program": "dft", "known_error": "On alloys and other crystals with few anions or none in our tests, it missed measured formation enthalpies by 0.05 eV per atom and volumes by 1.5% on average. Its competing phases and elements may have used any of our builds. Put on one zero, their energies agreed within 0.13 meV per atom in nine of ten, but about one magnetic run in fifty ended in another state."}, "notes": ["A learned potential took the relaxation's first steps, and DFT finished it. No distortion of lower symmetry was looked for, except any that an order of spins or orbitals brings, so the crystal may be unstable against one.", "The values with spin–orbit coupling rest on a further run, with no atom moved. All the others leave it out.", "The hull is built from a list of measured and predicted phases of these elements, in the same method. Most of those were relaxed by a learned potential and then loosely by DFT, which in a few left the potential's cell as it was.", "In our tests the cohesive energies of 22 transition metals missed by 0.4 eV per atom on average, and a compound carries its elements' errors in proportion.", "The states at the Fermi level are averaged over about 0.1 eV.", "A label such as Rh1 counts that element's sites, in the structure's order.", "The formation energy is relative to ω-Ti (lower in r²SCAN than its usual form), fcc Rh and fcc Ir.", "Our list of phases has no other structure of this formula, so none was compared."], "values": {"formation_energy_eV_per_atom": -0.692, "energy_above_hull_meV_per_atom": 0, "cohesive_energy_eV_per_atom": 6.15, "band_gap_eV": 0.0, "states_at_fermi_level_per_eV_per_atom": 0.74, "unenhanced_sommerfeld_coefficient_mJ_per_K2_per_mol_of_atoms": 1.75, "density_g_per_cm3": 11.9, "volume_Å3_per_atom": 14.0, "magnetic_order": "none", "formation_energy_with_spin_orbit_eV_per_atom": -0.691, "band_gap_with_spin_orbit_eV": 0.0, "states_at_fermi_level_with_spin_orbit_per_eV_per_atom": 0.76, "dimensions_of_bonding": 3, "is_polar": false, "nearest_neighbours_Å": {"Rh–Ir": 2.7, "Rh–Rh": 2.7, "Ti–Rh": 2.7}, "neighbours": {"Ti": "10 Rh (4 at 2.70 and 6 at 2.71 Å) and 2 Ir at 2.70 Å [cuboctahedron]", "Rh1": "6 Rh (4 at 2.70 and 2 at 2.72 Å), 4 Ti at 2.71 Å and 2 Ir at 2.71 Å [cuboctahedron]", "Rh2": "4 Ti (2 at 2.70 and 2 at 2.71 Å), 6 Rh (4 at 2.70 and 2 at 2.71 Å) and 2 Ir at 2.70 Å [cuboctahedron]", "Rh3": "1 Ir at 2.70 Å, 4 Ti (2 at 2.70 and 2 at 2.71 Å) and 7 Rh (2 at 2.70, 4 at 2.71 and 1 at 2.72 Å) [cuboctahedron]", "Ir": "8 Rh (6 at 2.70 and 2 at 2.71 Å) and 4 Ti at 2.70 Å [cuboctahedron]"}, "shortest_distances_of_other_pairs_Å": {"Ti–Ti": 3.82, "Ir–Ir": 3.82}, "lowest_mixture_of_other_formulas": [{"formula": "TiRh3", "space_group": "Pm-3m", "share_of_atoms": 0.5, "formation_energy_eV_per_atom": -0.671, "structure_is_from": "the Materials Project"}, {"formula": "TiRh2Ir", "space_group": "P4/mmm", "share_of_atoms": 0.5, "formation_energy_eV_per_atom": -0.711, "structure_is_from": "Alexandria"}], "energy_above_that_mixture_meV_per_atom": -1}, "structure": {"cell": {"a": 5.412, "b": 10.826, "c": 3.823}, "sites": [["Ti", "4g", 0.2493, 0.3752, 0], ["Rh", "2b", 0, 0, 0.5], ["Rh", "4g", 0.2503, 0.6245, 0], ["Rh", "4h", 0.0003, 0.2509, 0.5], ["Ir", "2d", 0, 0.5, 0.5]], "relaxed_in": "r²SCAN", "before_relaxation": {"source": "a calculated one from the Alexandria database", "space_group": "Pbam", "cell": {"a": 5.457, "b": 10.917, "c": 3.855}, "sites": [["Ti", "4g", 0.2491, 0.3752, 0], ["Rh", "2b", 0, 0, 0.5], ["Rh", "4g", 0.2494, 0.6242, 0], ["Rh", "4h", 0.0012, 0.251, 0.5], ["Ir", "2d", 0, 0.5, 0.5]]}}, "notes_on_the_results": {"notes": ["The relaxed crystal is itself among the listed phases, one from Alexandria.", "No lower state came from starting with parallel spins."]}, "run_times": {"relaxation_and_ground_state": ["The learned potential PET-MAD, first guess at the structure, which DFT may not use (16 atoms): 11 s on 4 vCPUs (AMD EPYC).", "r²SCAN single point, 2 runs (16 atoms): 22 s (140 k-points, light settings) and 36 s (48 k-points, spin-polarised) on 4 vCPUs (Intel Xeon).", "r²SCAN single point, 3 runs (16 atoms): from 9 s (140 k-points, spin-polarised, light settings) to 15 s (420 k-points) on 16 vCPUs (AMD EPYC), summing to 34 s.", "r²SCAN relaxation, 2 runs (16 atoms): 13 s (180 k-points, 5 steps) and 21 s (420 k-points, 3 steps) on 16 vCPUs (AMD EPYC).", "r²SCAN single point with band energies (16 atoms, 210 k-points, bands at 195 k-points): 28 s on 16 vCPUs (AMD EPYC).", "r²SCAN single point with density of states (16 atoms, 108 k-points, 864-point k-mesh for the density of states): 14 s on 16 vCPUs (AMD EPYC).", "r²SCAN+SOC single point with density of states (16 atoms, 108 k-points, 864-point k-mesh for the density of states): 66 s on 16 vCPUs (Intel Xeon).", "Together these used 52 vCPU-minutes."]}}